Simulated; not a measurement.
{"formula": "Li3CaP2", "space_group": "Immm", "property": "refractive index and optical absorption", "method": {"name": "r²SCAN by independent particles, moved to HSE06's gap, without excitons, local fields, phonons or spin–orbit coupling", "program": "dft", "known_error": "In our tests on 54 crystals with direct gaps over 1.2 eV, it missed the refractive index measured below the gap by 3% on average, while Abbe numbers were about a quarter too high, and absorption near the edge was often only half the measured."}, "notes": ["Local fields, which are strong in a molecule or a molecular ion, would lower the index most along its bonds, and can halve the birefringence.", "The onsets share the error of HSE06's gap. In our tests on 150 semiconductors to which it gave 1 to 4 eV, HSE06 missed the measured gap by 0.3 eV on average, and was up to about 1 eV too narrow in ionic ones.", "Coordinates of k are in the reciprocal axes of the conventional cell.", "The remaining notes are on the crystal's structure and ground state.", "The gap in r²SCAN is typically 20 to 30% too narrow, by our tests."], "caution": "Some of these results are doubtful; see the notes after them.", "structure": {"cell": {"a": 4.115, "b": 7.631, "c": 13.065}, "sites": [["Li", "4g", 0, 0.3367, 0], ["Li", "8l", 0, 0.1847, 0.3376], ["Ca", "4i", 0, 0, 0.139], ["P", "4h", 0, 0.3535, 0.5], ["P", "4j", 0.5, 0, 0.3084]], "relaxed_in": "r²SCAN", "starting_structure": "a calculated one from the Alexandria database"}, "values": {"refractive_index_at_long_wavelengths": 2.72, "electronic_permittivity": 7.38, "refractive_index_at_589_nm": 3.17, "refractive_index_at_589_nm_by_polarisation": {"along a": 2.93, "along b": 3.33, "along c": 3.23}, "birefringence_at_long_wavelengths": 0.236, "birefringence_at_589_nm": 0.394, "abbe_number": null, "onset_of_direct_absorption_at_1_per_μm_eV": 2.02, "onset_above_band_gap_eV": 0.49, "onset_of_direct_absorption_at_10_per_μm_eV": 2.69, "direct_absorption_at_589_nm_per_μm": 2.3, "efficiency_of_an_ideal_solar_cell_0.5_μm_thick_by_direct_absorption_percent": 17.9}, "ground_state": {"method": "r²SCAN", "program": "dft", "energy_above_hull_meV_per_atom": 46, "magnetic_order": "none"}, "notes_on_the_results": {"notes": ["Every transition is moved up by 0.40 eV, which makes the least direct gap 1.81 eV, as in HSE06. The band gap in HSE06 is 1.53 eV, and without phonons nothing is absorbed between the two.", "The transition across r²SCAN's least direct gap, at a point near k = (0, 0.4, 0), is weak: its Kane energy 2|p|²/m is 0.32 eV, as a mean over polarisations (0.96 along a, 0.00 along b and 0.00 along c). The first transition at that point whose mean Kane energy is 1 eV or more lies 1.57 eV higher.", "Some polarisation reaches 1 per μm at 1.83 eV, and at 2.47 eV all of them do, a spread of 0.64 eV. By axis, it is first reached at 1.83 eV along a, 2.47 eV along b and 2.04 eV along c.", "Up to 9 eV, the mean ε₂, smoothed by 0.1 eV, has peaks of 11 at 3.8 eV and 12 at 5.0 eV.", "Light of 589 nm lies above the direct gap, so the index there is the real part of a complex one, which we haven't tested and which can change fast with the wavelength. The mean index rises by 0.3753 from 656 to 486 nm, for an Abbe number of 5.8, which doesn't count, since the crystal absorbs at or near those wavelengths.", "Sunlight (AM1.5G) offers 28.1 mA/cm² above the band gap of 1.53 eV, of which a film 500 nm thick on a mirror, with no reflection at its front, absorbs 16.0 by direct transitions. With only the radiative loss of a perfect absorber with that gap, a film's efficiency would be 17.9%."]}, "run_times": {"this_property": ["HSE06 single point with band energies (12 atoms, 80 k-points, bands at 5 k-points): 19 s on 16 vCPUs (Intel Xeon).", "r²SCAN single point with independent-particle optics (12 atoms, 96 k-points, 48-point k-mesh for the optics, 81 bands, k·p interpolation between the k-points): 43 s on 4 vCPUs (Intel Xeon).", "r²SCAN single point with independent-particle optics (12 atoms, 96 k-points, 1 k-point for the optics, 27 empty bands): 11 s on 4 vCPUs (Intel Xeon).", "Together these used 8.7 vCPU-minutes."]}}